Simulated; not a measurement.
{"formula": "Mg2RuH4", "space_group": "Cmcm", "property": "phonon spectrum", "method": {"name": "harmonic phonons by finite displacements in r²SCAN", "program": "The DFT code for the forces and phonopy 4.13 for the interpolation, with our own scripts for the force constants and sums", "known_error": "In our tests of r²SCAN on insulators without moments, the highest optical frequency at Γ, without any longitudinal shift, was typically 1.3% from the measured one (91 crystals) and the entropy at 298 K 1.2% (62), with nine in ten within about 6 and 4%, but one soft polar mode was 30% too low."}, "notes": ["The force constants are from frozen waves at 6 distinct wavevectors, on a superlattice that is at least 9 Å across.", "The LO–TO splitting is from Born charges and ε∞ found by perturbation theory with r²SCAN.", "The optical frequencies at Γ are without the shift of the longitudinal modes.", "On a superlattice under 10 Å across the displacements may be off by 5% or more, since it has few of the long waves on which they rest.", "The sums over the modes are given whether or not the crystal survives to each temperature, and leave out anharmonicity and thermal expansion.", "An instability between the calculated wavevectors could be missed, as could a weak one to a uniform strain.", "The Debye temperature is that of a Debye spectrum with the same mean frequency, and can lie far from the usual one, which rests on the sound waves.", "The dispersion's lines are in the reciprocal axes of the conventional cell, and run from Γ up to the wave that doubles the primitive cell. A point with * is interpolated, which is least sure for the lowest branches, and can make a real mode imaginary. At ζ = 0 the longitudinal modes have their shift for that direction. On a superlattice under 10 Å across, a low mode with * can be off by half or more, as one was in our test of HfVGe.", "Wavevectors q are in the reciprocal axes of the conventional cell.", "The remaining notes are on the crystal's structure and ground state.", "The gap in r²SCAN is typically 20 to 30% too narrow, by our tests."], "values": {"has_imaginary_modes": false, "highest_frequency_cm-1": 1913, "optical_frequencies_at_gamma_cm-1": [141, 172, 184, 187, 194, 194, 207, 233, 234, 253, 276, 289, 301, 314, 321, 356, 464, 480, 553, 622, 633, 656, 665, 705, 718, 777, 789, 898, 926, 1002, 1018, 1669, 1678, 1813, 1817, 1826, 1827, 1905, 1905], "highest_longitudinal_frequency_at_gamma_cm-1": 1909, "frequencies_at_zone_boundary_cm-1": {"q = (1/2, 1/2, 0)": [62, 87, 136, 140, 144, 182, 194, 195, 198, 205, 249, 257, 261, 261, 298, 308, 316, 347, 369, 440, 491, 542, 627, 637, 650, 664, 714, 715, 783, 783, 911, 925, 1004, 1010, 1659, 1663, 1807, 1826, 1857, 1860, 1890, 1893], "q = (1, 0, 0)": [87, 125, 135, 139, 157, 166, 169, 206, 208, 221, 238, 239, 241, 257, 271, 284, 298, 348, 372, 501, 517, 535, 580, 616, 668, 698, 702, 717, 780, 788, 920, 924, 989, 1016, 1669, 1680, 1800, 1825, 1826, 1844, 1902, 1913], "q = (0, 0, 1/2)": [119, 119, 129, 129, 170, 170, 172, 172, 204, 204, 236, 236, 274, 274, 313, 313, 326, 326, 370, 370, 541, 541, 655, 655, 671, 671, 708, 708, 770, 770, 911, 911, 1010, 1010, 1673, 1673, 1810, 1810, 1832, 1832, 1906, 1906], "q = (1/2, 1/2, 1/2)": [122, 122, 147, 147, 175, 175, 193, 193, 199, 199, 222, 222, 258, 258, 314, 314, 344, 344, 413, 413, 539, 539, 614, 614, 688, 688, 709, 709, 770, 770, 917, 917, 1006, 1006, 1655, 1655, 1819, 1819, 1850, 1850, 1890, 1890], "q = (1, 0, 1/2)": [145, 145, 146, 146, 156, 156, 196, 196, 204, 204, 216, 216, 267, 267, 275, 275, 387, 387, 410, 410, 542, 542, 648, 648, 654, 654, 707, 707, 772, 772, 921, 921, 1003, 1003, 1673, 1673, 1811, 1811, 1829, 1829, 1903, 1903]}, "dispersion_cm-1": {"(ζ, 0, 0)": {"ζ = 0": [0, 0, 0, 141, 172, 184, 187, 194, 194, 233, 234, 235, 253, 276, 301, 314, 321, 356, 362, 464, 480, 553, 622, 633, 656, 666, 705, 718, 777, 789, 898, 926, 1002, 1018, 1669, 1718, 1813, 1817, 1827, 1827, 1905, 1905], "ζ = 1/2*": [81, 99, 112, 137, 141, 182, 182, 187, 209, 219, 237, 247, 267, 267, 283, 304, 323, 365, 371, 438, 490, 543, 626, 638, 650, 664, 713, 715, 782, 784, 912, 924, 1004, 1010, 1654, 1673, 1807, 1826, 1848, 1864, 1887, 1900], "ζ = 1": [87, 125, 135, 139, 157, 166, 169, 206, 208, 221, 238, 239, 241, 257, 271, 284, 298, 348, 372, 501, 517, 535, 580, 616, 668, 698, 702, 717, 780, 788, 920, 924, 989, 1016, 1669, 1680, 1800, 1825, 1826, 1844, 1902, 1913]}, "(0, ζ, 0)": {"ζ = 0": [0, 0, 0, 141, 172, 184, 187, 194, 194, 207, 233, 234, 272, 276, 289, 301, 321, 356, 379, 464, 480, 553, 622, 633, 656, 665, 705, 718, 779, 789, 898, 926, 1002, 1019, 1669, 1678, 1813, 1827, 1827, 1841, 1905, 1909], "ζ = 1/2*": [65, 75, 106, 136, 160, 170, 191, 203, 206, 208, 236, 244, 265, 269, 284, 291, 304, 331, 376, 489, 496, 545, 597, 623, 663, 686, 704, 718, 780, 788, 907, 927, 996, 1018, 1672, 1677, 1807, 1820, 1826, 1848, 1903, 1912], "ζ = 1": [87, 125, 135, 139, 157, 166, 169, 206, 208, 221, 238, 239, 241, 257, 271, 284, 298, 348, 372, 501, 517, 535, 580, 616, 668, 698, 702, 717, 780, 788, 920, 924, 989, 1016, 1669, 1680, 1800, 1825, 1826, 1844, 1902, 1913]}, "(0, 0, ζ)": {"ζ = 0": [0, 0, 0, 141, 172, 184, 187, 194, 207, 233, 234, 253, 276, 289, 295, 301, 314, 321, 356, 464, 483, 553, 622, 633, 665, 674, 705, 718, 777, 789, 898, 926, 1002, 1018, 1669, 1678, 1817, 1827, 1827, 1840, 1905, 1905], "ζ = 1/4*": [63, 71, 103, 139, 170, 180, 183, 192, 192, 221, 231, 250, 270, 288, 303, 308, 319, 325, 353, 424, 505, 554, 640, 646, 669, 671, 706, 714, 772, 781, 902, 921, 1005, 1015, 1670, 1677, 1813, 1819, 1826, 1840, 1904, 1908], "ζ = 1/2": [119, 119, 129, 129, 170, 170, 172, 172, 204, 204, 236, 236, 274, 274, 313, 313, 326, 326, 370, 370, 541, 541, 655, 655, 671, 671, 708, 708, 770, 770, 911, 911, 1010, 1010, 1673, 1673, 1810, 1810, 1832, 1832, 1906, 1906]}}, "density_of_states": {"bin_width_cm-1": 100, "percent_of_modes": [2, 18, 16, 9, 3, 4, 9, 10, 0, 5, 4, 0, 0, 0, 0, 0, 5, 0, 12, 2]}, "mean_frequency_cm-1": 705, "mean_frequency_by_element_cm-1": {"Mg": 245, "Ru": 194, "H": 1063}, "debye_temperature_of_the_mean_frequency_K": 1352, "widest_gap_cm-1": 635, "branch_groups": [{"branches": 22, "range_cm-1": [0, 554], "kinetic_energy_percent": {"Mg": 54, "Ru": 26, "H": 19}}, {"branches": 6, "range_cm-1": [580, 718], "kinetic_energy_percent": {"H": 98}}, {"branches": 2, "range_cm-1": [769, 789], "kinetic_energy_percent": {"H": 99}}, {"branches": 2, "range_cm-1": [898, 927], "kinetic_energy_percent": {"H": 99}}, {"branches": 2, "range_cm-1": [989, 1019], "kinetic_energy_percent": {"H": 99}}, {"branches": 2, "range_cm-1": [1654, 1718], "kinetic_energy_percent": {"H": 98}}, {"branches": 4, "range_cm-1": [1800, 1865], "kinetic_energy_percent": {"H": 99}}, {"branches": 2, "range_cm-1": [1887, 1913], "kinetic_energy_percent": {"H": 100}}], "zero_point_energy_meV_per_atom": 131.1, "vibrational_free_energy_meV_per_atom": {"50 K": 131, "100 K": 130, "200 K": 124, "298 K": 113, "600 K": 52, "1000 K": -75}, "vibrational_entropy_J_per_K_mol_atoms": {"50 K": 0.6, "100 K": 2.9, "200 K": 8.5, "298 K": 13.4, "600 K": 25.0, "1000 K": 35.5}, "isochoric_heat_capacity_J_per_K_mol_atoms": {"50 K": 1.6, "100 K": 5.5, "200 K": 10.6, "298 K": 13.9, "600 K": 19.1, "1000 K": 22.1}, "isochoric_specific_heat_at_298_K_J_per_g_K": 0.631, "mean_on_site_force_constant_N_per_m": {"Mg": 97, "Ru": 428, "H": 85}, "rms_displacement_along_one_axis_at_298_K_Å": {"Mg": 0.092, "Ru": 0.067, "H": 0.166}, "rms_displacement_along_one_axis_at_0_K_Å": {"Mg": 0.057, "Ru": 0.034, "H": 0.146}, "rms_displacement_by_axis_at_298_K_Å": {"Mg": {"a": 0.096, "b": 0.088, "c": 0.092}, "Ru": {"a": 0.069, "b": 0.065, "c": 0.066}, "H": {"a": 0.156, "b": 0.152, "c": 0.187}}}, "structure": {"cell": {"a": 6.973, "b": 8.359, "c": 4.79}, "sites": [["Mg", "8g", 0.2095, 0.1413, 0.25], ["Ru", "4c", 0, 0.8677, 0.25], ["H", "8f", 0, 0.2785, 0.5155], ["H", "8g", 0.2405, 0.8875, 0.25]], "relaxed_in": "r²SCAN", "starting_structure": "a measured one, of the deuterated compound, from the Crystallography Open Database"}, "ground_state": {"method": "r²SCAN", "program": "dft", "energy_above_hull_meV_per_atom": 0, "magnetic_order": "none"}, "notes_on_the_results": {"notes": ["The zone's boundary is listed only where a wave doubles the cell. The softest mode there has 74% of its kinetic energy on Ru and 24% on Mg."]}, "run_times": {"this_property": ["r²SCAN single point (14 atoms, 192 k-points): 8 s on 4 vCPUs (AMD EPYC).", "r²SCAN single point, 58 runs: from 7 s (14 atoms, 192 k-points) to 18 s (28 atoms, 96 k-points) on 16 vCPUs, summing to 12 min.", "r²SCAN DFPT permittivity and Born charges with their ground state (14 atoms, 96 k-points, further k-points of its own for the field's response): 15 s on 16 vCPUs (AMD EPYC).", "phonopy, phonon spectrum and thermal properties from given force constants (14 atoms): 3 s on 4 vCPUs (AMD EPYC).", "phonopy, phonon density of states from given force constants (14 atoms): 2 s on 4 vCPUs (AMD EPYC).", "phonopy, phonon dispersion from given force constants (14 atoms): 1 s on 4 vCPUs (AMD EPYC).", "Together these used 3.3 vCPU-hours."]}}